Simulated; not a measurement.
{"formula": "Y4PtTe2S", "space_group": "P2/m", "property": "relaxed structure and formation energy", "method": {"name": "r²SCAN+rVV10", "program": "dft"}, "notes": ["A learned potential took the relaxation's first steps, and DFT finished it. No distortion of lower symmetry was looked for, except any that an order of spins or orbitals brings, so the crystal may be unstable against one.", "The values with spin–orbit coupling rest on a further run, with no atom moved. All the others leave it out.", "The hull is built from a list of measured and predicted phases of these elements, in the same method. Most of those were relaxed by a learned potential and then loosely by DFT, which in a few left the potential's cell as it was.", "In our tests the cohesive energies of 22 transition metals missed by 0.4 eV per atom on average, and a compound carries its elements' errors in proportion.", "The states at the Fermi level are averaged over about 0.1 eV.", "A label such as Y1 counts that element's sites, in the structure's order.", "Our list of phases has no other structure of this formula, so none was compared."], "values": {"formation_energy_eV_per_atom": -1.69, "energy_above_hull_meV_per_atom": 40, "cohesive_energy_eV_per_atom": 5.64, "band_gap_eV": 0.0, "states_at_fermi_level_per_eV_per_atom": 0.49, "unenhanced_sommerfeld_coefficient_mJ_per_K2_per_mol_of_atoms": 1.17, "density_g_per_cm3": 6.66, "volume_Å3_per_atom": 26.11, "magnetic_order": "none", "formation_energy_with_spin_orbit_eV_per_atom": -1.686, "band_gap_with_spin_orbit_eV": 0.0, "states_at_fermi_level_with_spin_orbit_per_eV_per_atom": 0.49, "dimensions_of_bonding": 3, "is_polar": false, "nearest_neighbours_Å": {"Y–Pt": 2.77, "Y–S": 2.82, "Y–Te": 3.1}, "neighbours": {"Y1": "2 S at 2.82 Å, 1 Pt at 2.86 Å and 3 Te (2 at 3.10 and 1 at 3.14 Å)", "Y2": "2 Pt at 2.77 Å, 1 S at 2.89 Å and 3 Te (1 at 3.11 and 2 at 3.16 Å)", "Pt": "6 Y (4 at 2.77 and 2 at 2.86 Å) [octahedron, angles 85 to 95°]", "Te1": "6 Y (4 at 3.10 and 2 at 3.11 Å)", "Te2": "6 Y (2 at 3.14 and 4 at 3.16 Å)", "S": "6 Y (4 at 2.82 and 2 at 2.89 Å)"}, "shortest_distances_of_other_pairs_Å": {"Y–Y": 3.74}, "lowest_mixture_of_other_formulas": [{"formula": "Y2TeS", "space_group": "P6_3/mmc", "share_of_atoms": 0.5, "formation_energy_eV_per_atom": -1.982, "structure_is_by_analogy": true}, {"formula": "Y6PtTe5", "space_group": "C2/m", "share_of_atoms": 0.3, "formation_energy_eV_per_atom": -1.583, "structure_is_from": "Alexandria"}, {"formula": "YPt", "space_group": "Pnma", "share_of_atoms": 0.2, "formation_energy_eV_per_atom": -1.322, "structure_is_from": "the Materials Project"}], "energy_above_that_mixture_meV_per_atom": 40}, "structure": {"cell": {"a": 7.281, "b": 4.082, "c": 7.428, "beta": 108.88}, "sites": [["Y", "2m", 0.2611, 0, 0.7838], ["Y", "2n", 0.2269, 0.5, 0.2095], ["Pt", "1a", 0, 0, 0], ["Te", "1f", 0, 0.5, 0.5], ["Te", "1g", 0.5, 0, 0.5], ["S", "1e", 0.5, 0.5, 0]], "relaxed_in": "r²SCAN+rVV10", "before_relaxation": {"source": "a calculated one from the Alexandria database", "space_group": "P2/m", "cell": {"a": 7.331, "b": 4.108, "c": 7.462, "beta": 108.77}, "sites": [["Y", "2m", 0.2633, 0, 0.7848], ["Y", "2n", 0.2294, 0.5, 0.2101], ["Pt", "1a", 0, 0, 0], ["Te", "1f", 0, 0.5, 0.5], ["Te", "1g", 0.5, 0, 0.5], ["S", "1e", 0.5, 0.5, 0]]}}, "notes_on_the_results": {"notes": ["Through its 3 Te and 2 S, Y1 shares edges with 8 Y, and corners with 9 Y (Y–S/Te–Y 83 to 180°). Through its 3 Te and 1 S, Y2 shares edges with 5 Y, and corners with 10 Y (Y–S/Te–Y 80 to 180°). That count leaves out Pt.", "The formation energy is relative to hcp Y (ferromagnetic in r²SCAN+rVV10, unlike the real metal; the moments lower that metal by about 40 meV per Y atom), fcc Pt, trigonal Te and orthorhombic S₈.", "No lower state came from starting with parallel or opposed spins."], "on_the_method": {"known_error": "On compounds with a large volume per atom in our tests, it missed measured formation enthalpies by 0.06 eV per atom and volumes by 1.7% on average. Its competing phases and elements may have used any of our builds. Put on one zero, their energies agreed within 0.13 meV per atom in nine of ten, but about one magnetic run in fifty ended in another state."}}, "run_times": {"relaxation_and_ground_state": ["The learned potential PET-MAD, first guess at the structure, which DFT may not use (8 atoms): 15 s on 4 vCPUs (AMD EPYC).", "r²SCAN+rVV10 single point, 3 runs (8 atoms): from 12 s (144 k-points, light settings) to 19 s (48 k-points, spin-polarised) on 4 vCPUs (AMD EPYC), summing to 45 s.", "r²SCAN+rVV10 single point, 9 runs: from 8 s (8 atoms, 144 k-points, spin-polarised, light settings) to 18 s (16 atoms, 80 k-points, spin-polarised, light settings) on 16 vCPUs (AMD EPYC), summing to 1.7 min.", "r²SCAN+rVV10 relaxation (8 atoms, 180 k-points, 6 steps): 12 s on 16 vCPUs (AMD EPYC).", "r²SCAN+rVV10 single point with band energies (8 atoms, 240 k-points, bands at 280 k-points): 12 s on 16 vCPUs (AMD EPYC).", "r²SCAN+rVV10 single point with density of states (8 atoms, 96 k-points, 768-point k-mesh for the density of states): 10 s on 16 vCPUs (AMD EPYC).", "r²SCAN+rVV10+SOC single point with density of states (8 atoms, 96 k-points, 768-point k-mesh for the density of states): 37 s on 16 vCPUs (AMD EPYC).", "Together these used 50 vCPU-minutes."]}}